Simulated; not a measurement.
{"formula": "CeN", "space_group": "Fm-3m", "property": "relaxed structure and ground state", "method": {"name": "PBE", "program": "dft", "in_general": "The crystal is relaxed with density functional theory in a plane-wave PAW code, using PBE, a GGA functional, with spin. DFT starts from a learned potential's guess (PET-MAD or PET-OMat) where that lies near the starting structure, and from the starting structure too where the guess goes far. A few collinear magnetic orders are tried wherever a moment survives, and the relaxation keeps the starting symmetry unless such an order lowers it. All this is at 0 K, for perfectly ordered crystals, without zero-point energy, spin–orbit coupling, a Hubbard U or long-range dispersion forces."}, "notes": ["Ce's 4f electrons are in the valence. Functionals often place such levels poorly, and we haven't tested PBE on them."], "values": {"volume_Å3_per_atom": 16.13, "density_g_per_cm3": 7.93, "formation_energy_eV_per_atom": -1.463, "band_gap_eV": 0.0, "magnetic_order": "ferromagnetic", "net_spin_moment_μB_per_formula_unit": 0.32, "largest_atomic_spin_moment_μB": 0.26}, "structure": {"cell": {"a": 5.053}, "sites": [["Ce", "4a", 0, 0, 0], ["N", "4b", 0.5, 0.5, 0.5]], "relaxed_in": "PBE", "starting_structure": "a measured one from the Crystallography Open Database", "before_relaxation": {"space_group": "Fm-3m", "cell": {"a": 5.011}, "sites": [["Ce", "4a", 0, 0, 0], ["N", "4b", 0.5, 0.5, 0.5]]}}, "measured": ["Measured at an unlisted temperature: a = 5.011 Å (Wyckoff, Crystal Structures, volume 1, 1963; COD 9008612). The relaxed volume is 2.5% larger."], "notes_on_the_results": {"notes": ["Relaxed CeN: space group Fm-3m, 2 atoms in the primitive cell, 16.13 Å³ per atom, 7.93 g/cm³", "Neighbours: Ce has 6 N at 2.53 Å and 12 Ce at 3.57 Å [CeN₆ octahedron]. N has 6 Ce at 2.53 Å.", "Formation energy: −1.463 eV per atom, from fcc Ce (space group Fm-3m) and N₂ molecules.", "Magnetism: undecided, since the lowest states are too close to rank with confidence. One has no moments, and the results here are for another, which is ferromagnetic, with a net moment of 0.32 μB per formula unit (μ₀M = 0.115 T). The pairs that N bridges at over 140° are Ce–N–Ce at 5.05 Å (180°). The moments within atomic spheres, whose radii are about 0.4 of each atom's shortest bond and so grow with it, are Ce 0.26 μB. DFT often gives a metal weak moments that the real one lacks, so these may not be real.", "This is the lowest state found from 12 collinear starts. On the structure relaxed from parallel spins, rougher runs with fewer k-points give the states these energies in meV per Ce: parallel, 0; no moments, +2.6. With each relaxed and with the full k-points, the best other state lies 1.7 meV per Ce higher.", "Band gap (PBE): none, so it is a metal. The density of states at the Fermi level, averaged over about 0.1 eV, is 1.24 per eV per atom. Its spin polarisation is 12%, in favour of the majority spin."]}, "run_times": {"this_calculation": ["PBE single point, 21 runs: from 1 s (2 atoms, 12×12×12 k-mesh, light settings) to 56 s (4 atoms, 256 k-points, spin-polarised, light settings) on 4 vCPUs, summing to 5.2 min.", "PBE single point (4 atoms, 864 k-points, spin-polarised, light settings): 28 s on 16 vCPUs (Intel Xeon).", "PBE relaxation, 5 runs (2 atoms): from 4 s (14×14×14 k-mesh, 6 steps) to 22 s (19×19×19 k-mesh, spin-polarised, 4 steps) on 4 vCPUs (AMD EPYC), summing to 47 s.", "PBE single point with band energies (2 atoms, 19×19×19 k-mesh, bands at 199 k-points, spin-polarised): 8 s on 4 vCPUs (AMD EPYC).", "Together these used 32 vCPU-minutes."]}}